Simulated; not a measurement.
{"formula": "Y2W3O12", "space_group": "Pbcn", "property": "surface energy and band edges", "of": {"face": "(0 1 0)", "termination": "2 O, with 2 O at 0.11 Å, W at 1.03 Å and 2 W at 1.86 Å beneath it as cut"}, "method": {"name": "r²SCAN on a slab, with HSE06 for the band edges that are marked so", "program": "dft", "known_error": "In our tests on ten faces, ionisation energies were on average 0.4 eV off in HSE06 and 0.8 in r²SCAN, and up to 1.1 and 1.7 too low (MgO), and seven faces' affinities 0.3 and 0.4 eV off on average, and up to 0.9 and 1.2; the surface energy is untested."}, "notes": ["The band edges are the crystal's own, and leave out the face's states in the gap.", "The cut isn't flat, but goes round some atoms.", "The cut breaks 5.6 Y–O (2.24 to 2.26 Å) bonds per nm², for the two new faces together.", "The slab is bare and stoichiometric. A learned potential (PET-OMat) chose its cut and starting positions, from which r²SCAN relaxed it, with its middle held. A reconstruction may have been missed.", "The values leave out spin–orbit coupling.", "The remaining notes are on the crystal's structure and ground state.", "A real form can lie above another if it is made at high pressure or temperature. DFT can also misrank two forms, as r²SCAN puts rutile above anatase, and hcp Co above bcc.", "In a wide-gap oxide of Ti, V, Nb, Ta, Mo or W, the gap in r²SCAN is typically 0 to 15% below the measured edge of absorption, by our tests."], "caution": "The crystal's structure or ground state is in some doubt; see the notes after the results.", "values": {"surface_energy_J_per_m2": 0.64, "ionisation_energy_eV": 9.99, "electron_affinity_eV": 4.9, "ionisation_energy_hse06_eV": 10.82, "electron_affinity_hse06_eV": 4.65, "gap_at_face_eV": 2.65, "filled_surface_states_above_valence_top_eV": 2.45, "tensile_surface_stress_averaged_over_directions_N_per_m": 0.1, "outer_atoms_move_out_from_slab_middle_A": {"O": -0.05}}, "structure": {"cell": {"a": 14.05, "b": 10.05, "c": 10.158}, "sites": [["Y", "8d", 0.1179, 0.2508, 0.032], ["W", "4c", 0, 0.5256, 0.25], ["W", "8d", 0.143, 0.1085, 0.3844], ["O", "8d", 0.0329, 0.1802, 0.431], ["O", "8d", 0.0616, 0.3727, 0.8646], ["O", "8d", 0.0831, 0.4232, 0.1662], ["O", "8d", 0.139, 0.0658, 0.9121], ["O", "8d", 0.1627, 0.1394, 0.2145], ["O", "8d", 0.236, 0.18, 0.4794]], "relaxed_in": "r²SCAN", "starting_structure": "a calculated one from the Materials Project", "slab": {"atoms": 204, "thickness_A": 30.2, "surface_cell": {"a": 10.16, "b": 14.05, "gamma": 90.0}}}, "ground_state": {"method": "r²SCAN", "program": "dft", "energy_above_hull_meV_per_atom": 17, "magnetic_order": "none"}, "notes_on_the_results": {"notes": ["The remaining notes are on the crystal's structure and ground state.", "The crystal lies 17 meV per atom above another structure of this formula, one built by analogy in space group C2/c."]}, "run_times": {"this_property": ["The learned potential PET-OMat, first guess at the structure, which DFT may not use (68 atoms): 18 s on 4 vCPUs (AMD EPYC).", "The learned potential PET-OMat, screening and relaxations of candidate slabs, 6 runs: from 8 s (at most 128 atoms) to 22 min (at most 200 atoms, 8 faces) on 16 vCPUs, summing to 46 min.", "r²SCAN relaxation in a fixed cell, 8 runs (4 k-points, cell with vacuum): from 66 s (68 atoms, 7 steps) to 13 min (204 atoms, 13 steps) on 16 vCPUs (AMD EPYC), summing to 51 min.", "r²SCAN single point, 15 runs: from 20 s (68 atoms, 12 k-points) to 4.0 min (204 atoms, 4 k-points, cell with vacuum) on 16 vCPUs (AMD EPYC), summing to 21 min.", "r²SCAN single point with band energies, 5 runs (4 k-points): from 15 s (68 atoms, bands at 1 k-point) to 9.6 min (204 atoms, bands at 14 k-points, cell with vacuum) on 16 vCPUs (AMD EPYC), summing to 29 min.", "HSE06 single point with band energies (68 atoms, 4 k-points, bands at 3 k-points): 72 s on 32 vCPUs (AMD EPYC).", "HSE06 single point (68 atoms, 4 k-points, cell with vacuum): 76 min on 16 vCPUs (AMD EPYC).", "HSE06 single point, 3 runs (136 atoms, cell with vacuum): from 42 min to 69 min (both of those: 1 k-point) on 32 vCPUs, summing to 2.8 h.", "Together these used 149 vCPU-hours.", "These runs were for 4 cuts of its faces together."]}}